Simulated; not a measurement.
{"formula": "ZnSiO3", "space_group": "Pbca", "property": "electronic permittivity and Born charges", "method": {"name": "HSE06 perturbation theory, with the ions held, on the structure from r²SCAN", "program": "dft", "known_error": "In our tests of HSE06 on 19 crystals without moments, the electronic permittivity was typically 2% from the measured one, and at worst 35% too low."}, "notes": ["The indices and the reflectance, at normal incidence, hold well below the gap and above the vibrations, and the polarisability is by Clausius and Mossotti's relation. A single permittivity is a mean over directions, and the single index and the reflectance follow from the mean electronic permittivity. The principal indices are listed lowest first, and the birefringence is their spread.", "Tensors have x along a and y in the plane of a and b, and a Born tensor is that of the atom at its site's listed position, with a row for each direction of the field. An element's sites are numbered in the structure's order.", "The structure's stability wasn't tested in HSE06.", "The remaining notes are on the crystal's structure and ground state.", "The measured crystal that matches it was made under high pressure, and may be only metastable at normal pressure.", "The gap in r²SCAN is typically 20 to 30% too narrow, by our tests."], "caution": "Some of these results are doubtful; see the notes after them.", "structure": {"cell": {"a": 5.295, "b": 18.203, "c": 9.198}, "sites": [["Zn", "8c", 0.0857, 0.1262, 0.1415], ["Zn", "8c", 0.0889, 0.1237, 0.4852], ["Si", "8c", 0.0951, 0.7251, 0.6643], ["Si", "8c", 0.2186, 0.0272, 0.8339], ["O", "8c", 0.0663, 0.552, 0.715], ["O", "8c", 0.0974, 0.6852, 0.1662], ["O", "8c", 0.1234, 0.6882, 0.5057], ["O", "8c", 0.161, 0.1966, 0.757], ["O", "8c", 0.2114, 0.5675, 0.985], ["O", "8c", 0.2211, 0.5623, 0.3392]], "relaxed_in": "r²SCAN", "starting_structure": "a measured one from the Crystallography Open Database"}, "values": {"electronic_permittivity": 2.94, "refractive_index": 1.72, "principal_refractive_indices": [1.703, 1.708, 1.737], "birefringence": 0.034, "reflectance_below_the_gap": 0.069, "electronic_polarisability_Å3_per_formula_unit": 5.2, "electronic_permittivity_tensor": [[3.02, 0, 0], [0, 2.92, 0], [0, 0, 2.9]], "born_charges_e": [{"site": "Zn1", "mean": 2.33, "tensor": [[2.45, -0.06, -0.01], [0.01, 2.15, 0.03], [0, 0.02, 2.4]]}, {"site": "Zn2", "mean": 2.11, "tensor": [[2.25, 0.09, 0.01], [0.15, 2.06, 0.01], [0.01, 0.01, 2.02]]}, {"site": "Si1", "mean": 3.35, "tensor": [[3.42, -0.04, -0.11], [-0.05, 3.44, 0.43], [-0.2, 0.02, 3.19]]}, {"site": "Si2", "mean": 3.35, "tensor": [[3.43, 0.04, 0.01], [0.09, 3.48, 0.38], [0.19, 0.03, 3.13]]}, {"site": "O1", "mean": -1.85, "tensor": [[-2.44, -0.07, -0.72], [-0.05, -1.43, 0.07], [-0.71, 0.06, -1.69]]}, {"site": "O2", "mean": -1.9, "tensor": [[-1.7, -0.04, -0.03], [0, -2.39, -0.01], [0.02, -0.1, -1.61]]}, {"site": "O3", "mean": -1.81, "tensor": [[-1.64, 0.11, -0.04], [0.13, -1.71, -0.63], [0.07, -0.6, -2.09]]}, {"site": "O4", "mean": -1.85, "tensor": [[-2.4, 0.03, 0.83], [0, -1.45, -0.04], [0.76, -0.06, -1.72]]}, {"site": "O5", "mean": -1.81, "tensor": [[-1.69, 0.15, 0.03], [0.21, -1.69, -0.64], [0.17, -0.62, -2.04]]}, {"site": "O6", "mean": -1.91, "tensor": [[-1.68, -0.02, -0.04], [0.01, -2.46, -0.07], [-0.03, -0.15, -1.58]]}]}, "measured": ["Measured on ZnSiO3 (amorphous): refractive index 1.65 (at 589 nm)."], "ground_state": {"method": "r²SCAN", "program": "dft", "energy_above_hull_meV_per_atom": 29, "magnetic_order": "none"}, "notes_on_the_results": {"notes": ["Those differ slightly, which adds to the error of any difference between the runs, and can by itself fail a check.", "The field's k-mesh was a little too coarse. So HSE06's response is corrected by two thirds of the change that r²SCAN shows from that mesh to a converged one, since HSE06's electronic permittivity changed by about that share in our tests. Uncorrected, the mean electronic permittivity is 2.94."]}, "run_times": {"this_property": ["HSE06 single point (80 atoms, 4 k-points): 36 s on 16 vCPUs (AMD EPYC).", "HSE06 DFPT permittivity and Born charges with their ground state (80 atoms, 4 k-points): 31 min on 32 vCPUs (AMD EPYC).", "r²SCAN DFPT permittivity and Born charges with their ground state (80 atoms, 4 k-points): 5.3 min on 16 vCPUs (AMD EPYC).", "r²SCAN DFPT permittivity and Born charges with their ground state (80 atoms, 12 k-points, further k-points of its own for the field's response): 69 s on 16 vCPUs (AMD EPYC).", "Together these used 19 vCPU-hours."]}}